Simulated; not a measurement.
{"formula": "Y6PN2S2", "space_group": "C2/m", "property": "relaxed structure and formation energy", "method": {"name": "r²SCAN", "program": "dft", "known_error": "On compounds other than oxides and halides in our tests, it missed measured formation enthalpies by 0.06 eV per atom and volumes by 1.6% on average. Its competing phases and elements may have used any of our builds. Put on one zero, their energies agreed within 0.13 meV per atom in nine of ten, but about one magnetic run in fifty ended in another state."}, "notes": ["A learned potential took the relaxation's first steps, and DFT finished it. No distortion of lower symmetry was looked for, except any that an order of spins or orbitals brings, so the crystal may be unstable against one.", "The hull is built from a list of measured and predicted phases of these elements, in the same method. Most of those were relaxed by a learned potential and then loosely by DFT, which in a few left the potential's cell as it was.", "In our tests the cohesive energies of 22 transition metals missed by 0.4 eV per atom on average, and a compound carries its elements' errors in proportion.", "The states at the Fermi level are averaged over about 0.1 eV.", "A label such as Y1 counts that element's sites, in the structure's order.", "Our list of phases has no other structure of this formula, so none was compared."], "structure": {"cell": {"a": 6.422, "b": 11.212, "c": 6.507, "beta": 109.07}, "sites": [["Y", "4i", 0.2219, 0, 0.7177], ["Y", "8j", 0.2443, 0.1762, 0.2767], ["P", "2a", 0, 0, 0], ["N", "4h", 0, 0.1659, 0.5], ["S", "4g", 0, 0.3387, 0]], "relaxed_in": "r²SCAN", "before_relaxation": {"source": "a calculated one from the Alexandria database", "space_group": "C2/m", "cell": {"a": 6.439, "b": 11.22, "c": 6.532, "beta": 109.03}, "sites": [["Y", "4i", 0.222, 0, 0.7182], ["Y", "8j", 0.2445, 0.1759, 0.2765], ["P", "2a", 0, 0, 0], ["N", "4h", 0, 0.1663, 0.5], ["S", "4g", 0, 0.3384, 0]]}}, "values": {"formation_energy_eV_per_atom": -1.828, "energy_above_hull_meV_per_atom": 82, "cohesive_energy_eV_per_atom": 5.79, "band_gap_eV": 0.0, "states_at_fermi_level_per_eV_per_atom": 0.38, "unenhanced_sommerfeld_coefficient_mJ_per_K2_per_mol_of_atoms": 0.89, "density_g_per_cm3": 4.92, "volume_Å3_per_atom": 20.13, "magnetic_order": "none", "dimensions_of_bonding": 3, "is_polar": false, "nearest_neighbours_Å": {"Y–N": 2.46, "Y–P": 2.67, "Y–S": 2.68}, "neighbours": {"Y1": "2 N at 2.49 Å, 1 P at 2.67 Å, 2 S at 2.77 Å and 7 Y at 3.30 to 3.64 Å", "Y2": "2 N at 2.46 and 2.53 Å, 2 S at 2.68 and 2.81 Å, 1 P at 2.79 Å and 7 Y at 3.32 to 3.64 Å", "P": "6 Y (2 at 2.67 and 4 at 2.79 Å)", "N": "6 Y (2 at 2.46, 2 at 2.49 and 2 at 2.53 Å)", "S": "6 Y (2 at 2.68, 2 at 2.77 and 2 at 2.81 Å)"}, "lowest_mixture_of_other_formulas": [{"formula": "Y3PS2", "space_group": "Immm", "share_of_atoms": 0.545, "formation_energy_eV_per_atom": -2.194, "structure_is_from": "Alexandria"}, {"formula": "YN", "space_group": "Fm-3m", "share_of_atoms": 0.364, "formation_energy_eV_per_atom": -1.959, "structure_is_from": "the Materials Project"}, {"formula": "Y", "share_of_atoms": 0.091}], "energy_above_that_mixture_meV_per_atom": 82}, "notes_on_the_results": {"notes": ["Through its 1 P, 2 N and 2 S, each Y shares edges with 8 Y, and corners with 9 Y (Y–N/S/P–Y 90 to 180°).", "The formation energy is relative to hcp Y (ferromagnetic in r²SCAN, unlike the real metal; the moments lower that metal by about 40 meV per Y atom), black P (measured enthalpies usually start from red P or else from white P, which lies higher), N₂ molecules and orthorhombic S₈.", "No lower state came from starting with parallel spins."]}, "run_times": {"relaxation_and_ground_state": ["The learned potential PET-MAD, first guess at the structure, which DFT may not use (11 atoms): 9 s on 4 vCPUs (Intel Xeon).", "r²SCAN single point, 2 runs (11 atoms): 16 s (160 k-points, light settings) and 24 s (36 k-points, spin-polarised) on 4 vCPUs (Intel Xeon).", "r²SCAN single point, 3 runs (11 atoms): from 5 s to 26 s (both of those: 160 k-points, spin-polarised, light settings) on 16 vCPUs, summing to 56 s.", "r²SCAN relaxation (11 atoms, 192 k-points, 5 steps): 14 s on 16 vCPUs (Intel Xeon).", "r²SCAN single point with band energies (11 atoms, 6×6×6 k-mesh, bands at 282 k-points): 17 s on 16 vCPUs (Intel Xeon).", "Together these used 26 vCPU-minutes."]}}